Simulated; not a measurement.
{"formula": "La8PtCu2", "space_group": "C2/m", "property": "Bader charges", "method": {"name": "r²SCAN, with Bader's analysis of the density", "program": "our DFT code", "known_error": "In our tests on over 100 crystals, our DFT code's and VASP's mean charges of an element differed by 0.01 e in the median, and by about 0.3 e at most, in perchlorates, where our DFT code's match a calculation with all the electrons."}, "notes": ["Sites are numbered by element in the order of the structure's list, and are given only where an element's atoms differ by 0.05 e or more.", "A Bader charge is not an oxidation state: in a salt it's usually smaller, and in an alloy it also counts how the atoms share the space.", "Our own script averages the atoms' charges, and gives any maximum of the density on a bond between two like atoms of a non-metal or metalloid to those atoms.", "Electrons between the atoms, as in an electride, count as an atom's unless the density has a maximum there.", "The values leave out spin–orbit coupling."], "structure": {"cell": {"a": 18.622, "b": 5.196, "c": 6.954, "beta": 100.96}, "sites": [["La", "4i", 0.0872, 0, 0.4416], ["La", "4i", 0.1669, 0, -0.0296], ["La", "4i", 0.3007, 0, 0.6519], ["La", "4i", 0.4664, 0, 0.2077], ["Pt", "2a", 0, 0, 0], ["Cu", "4i", 0.3104, 0, 0.2495]], "relaxed_in": "r²SCAN", "starting_structure": "a calculated one from the Alexandria database"}, "values": {"mean_charges_e": {"La": 0.72, "Pt": -2.31, "Cu": -1.71}, "charges_of_unlike_sites_e": {"La1": 0.37, "La2": 0.97, "La3": 0.64, "La4": 0.89}, "mean_basin_volumes_Å3": {"La": 29.5, "Pt": 36.3, "Cu": 29.1}}, "ground_state": {"method": "r²SCAN", "program": "our DFT code", "energy_above_hull_meV_per_atom": 39, "magnetic_order": "none"}, "run_times": {"this_property": ["Our DFT code, r²SCAN single point with Bader charges (11 atoms, 280 k-points): 24 s on 16 vCPUs (AMD EPYC)."]}}